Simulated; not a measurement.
{"formula": "TlFeBr3", "space_group": "Pnma", "property": "altermagnetism and spin splitting", "method": {"name": "r²SCAN+U+rVV10 (U = 2.5 eV on Fe)", "program": "dft", "known_error": "Its classing of a given order agreed with a second analysis for all 137 antiferromagnets in our tests, and r²SCAN overstated the largest splitting by 40% in the one metal that we set against photoemission (Yang et al., arXiv:2405.12575)."}, "notes": ["These values belong to the calculated collinear order, which may well not be the real one, and another order would have others.", "A mean splitting is over a k-mesh with points where symmetry allows no splitting, which in our tests made it typically 5% too low, and can hide most of a small one.", "The remaining notes are on the crystal's structure and ground state.", "In our tests on five chlorides and bromides, the gap in r²SCAN with a U was up to 1.5 eV too narrow.", "With spin–orbit coupling a gap in r²SCAN+U+rVV10 is usually too narrow, so it needn't be nearer the real one than the gap without.", "r²SCAN+U+rVV10 can choose the wrong magnetic order, or give one to a crystal that really has none."], "caution": "Some of these results are doubtful; see the notes after them.", "values": {"is_altermagnet": true, "largest_spin_moment_within_a_sphere_μB": 3.61, "wave_type": "d", "mean_splitting_in_the_top_1_eV_of_filled_states_eV": 0.006, "mean_splitting_in_the_bottom_1_eV_of_empty_states_eV": 0.002, "largest_splitting_in_those_filled_states_eV": 0.091, "is_clearly_below_other_sorts_of_order": false, "best_other_order_less_best_altermagnet_meV_per_magnetic_atom": 0.2}, "structure": {"cell": {"a": 9.253, "b": 3.98, "c": 14.958}, "sites": [["Tl", "4c", 0.0574, 0.25, 0.1717], ["Fe", "4c", 0.3398, 0.25, 0.9464], ["Br", "4c", 0.2252, 0.25, 0.7929], ["Br", "4c", 0.3256, 0.25, 0.5041], ["Br", "4c", 0.4743, 0.25, 0.1015]], "relaxed_in": "r²SCAN+U+rVV10 (U = 2.5 eV on Fe)", "starting_structure": "a calculated one from the Materials Project"}, "ground_state": {"method": "r²SCAN+U+rVV10", "program": "dft", "energy_above_hull_meV_per_atom": 0, "magnetic_order": "antiferromagnetic"}, "notes_on_the_results": {"notes": ["In the calculated order, spins are parallel out to 6.86 Å, and opposed in all of the Fe–Fe pairs at 7.48 Å and in all at 7.92 Å. The real crystal's pattern can be another.", "It is an altermagnet, of d-wave type. No translation or inversion takes one spin's atoms to the other's, but a twofold screw rotation does. So the two spins' bands are split, with a sign that changes across two surfaces through Γ. Of the orders that were searched, the best that isn't an altermagnet lies within 0.5 meV per Fe of it, which is too close to rank. That compares the best order of each sort on the structure and k-points of the search's rougher runs, and so leaves out what each gains by relaxing. The two oppose about the same shares of the near pairs of spins, so a list of orders by those shares may show them as one. An order that alternates from cell to cell is no altermagnet. For each of the 7 distinct ways to double the cell, the one that is most like this order was also run, with no atom moved from this order's own relaxed structure. The lowest of those, which alternates across the (100) planes, lies within 0.5 meV per Fe of it, which is too close to rank. The energy that is given for the best other order counts the lowest of the doubled cells too.", "The splittings leave out spin–orbit coupling, and are between each band and the same band of the other spin at its k-point. The largest splitting found in the top 1 eV of the filled states is 0.091 eV, between −1.08 and −0.98 eV from the valence top, at a point near k = (0.33, 0.44, 0.25). Bands are paired in order of energy, which understates a splitting where they cross. Here k is in the reciprocal axes of the conventional cell."]}, "run_times": {"this_property": ["r²SCAN+U+rVV10 single point, 8 runs (spin-polarised): from 21 s (20 atoms, 48 k-points) to 61 s (40 atoms, 24 k-points) on 16 vCPUs (AMD EPYC), summing to 5.7 min."]}}